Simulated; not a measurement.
{"fragment": "SiH2I2", "formula": "SiH2I2", "face": "Cu(111)", "about": "Part of a network of reactions for the thermal atomic layer deposition of Cu on itself. The slab was cut from the crystal at rev-vdW-DF2's lattice (a = 3.608 Å), and is 6.2 Å thick, with its lowest 50% of atoms held. In rev-vdW-DF2's tests of this slab with Cl, CO and an adatom, a finer k-mesh than the energies' moved an energy of adsorption by up to 0.02 eV (1.4%), a wider cell (where the site was the same) by 0.03 eV (2.2%), and more held layers by 0.04 eV (3.0%), where the percentages are of those energies' mean size.", "method": "Plane-wave PAW DFT. rev-vdW-DF2 made the structures and vibrations, from starts that learned potentials proposed, and r²SCAN+rVV10, optB88-vdW and RPBE are single points on those structures. optB88-vdW is close kin to rev-vdW-DF2, so their agreement shows little, and RPBE has no dispersion, so it binds large fragments too weakly. A star marks what is adsorbed. Each fragment is alone in its cell on a clean face, where a film that grows is crowded and rough. Energies are electronic, with no zero-point energy unless they say so. The slab is Cu64, with its lowest 32 atoms held, in a cell of 0.90 nm² by 25 Å, with a dipole correction. Its k-mesh is 2×2 shifted for structures and 4×4 shifted for energies, which are extrapolated from a Gaussian smearing of 0.2 eV. Each energy had a search for lower electronic states. rev-vdW-DF2's also tested for a magnet, and the other methods have spin only where it found one. Free molecules and solids were relaxed in rev-vdW-DF2 too, in cells and meshes of their own, and each method has one cutoff for them and the slab. Atoms count as bonded within 1.22 times the sum of their covalent radii plus 0.1 Å, and hollows of different stacking aren't told apart. Wavenumbers are with the slab held still, so by the reduced mass the stretch of a bond to one of its atoms is too low, by up to about half where that atom is much the lighter.", "search": "The learned potential PET-MAD relaxed 112 starts, which were made by bringing the free molecule down onto the face, and as that could put its centre on the slab, 48 more that were docked. It then tried 64 changes to the lowest. Another learned potential relaxed 144 more starts. DFT relaxed 4 of the proposed structures.", "known_errors": ["Against 9 binding energies of H, O and small molecules on Ru, Rh and Ir, derived from measurements, the mean absolute error was 0.33 eV (29% of the mean size) in rev-vdW-DF2, 0.49 (43%) in r²SCAN+rVV10, 0.33 (29%) in optB88-vdW and 0.29 (25%) in RPBE. In rev-vdW-DF2, all of them were too strong. RPBE's error is mostly that of NH₃ and two alkanes, which it binds too weakly or not at all. In rev-vdW-DF2, 7 differences between them of over 0.2 eV (0.61 on average) were 25% off, and 100% had the right sign. So rev-vdW-DF2 missed our pass mark (0.2 eV and 25%, with differences under 50% off and 85% right in sign). Trends between faces are barely tested. No measured case had a halogen, a precursor or a large ligand, or was on Mo or a compound.", "A random 75 early fragments were searched again, about three times as hard and from another seed. In rev-vdW-DF2 that found a state over 0.1 eV lower (3% of a mean formation energy) in 6 of them, by at most 0.8 eV. The larger ones among them had had about 50 to 65 starts on PET-MAD, where later ones have 112."], "first_starts_that_became_something_else_on_PET-MAD": {"SiH* + H* + 2 I*": 28, "SiHI* + H* + I*": 17, "SiH2* + 2 I*": 5, "SiHI2* + H*": 4, "others": 2}, "in_rev-vdW-DF2": {"bonded": "I to 3 Cu (×2); Si to 2 Cu", "bonds_to_the_slab_Å": {"I1–Cu(s)": [2.71, 2.75, 2.97], "Si2–Cu(s)": [2.39, 2.42], "I5–Cu(s)": [2.68, 2.72, 2.93]}, "own_bonds_Å": {"I1–Si2": 2.9, "Si2–H3": 1.5, "Si2–H4": 1.5, "Si2–I5": 3.07}, "bader_charge_e": -0.27, "bader_charges_e": {"I1": -0.26, "Si2": 1.52, "H3": -0.63, "H4": -0.63, "I5": -0.26}, "work_function_eV": {"clean": 5.02, "with_it": 4.66}, "d_band_centre_of_the_bonded_atoms_when_clean_eV": -2.44, "largest_move_of_a_slab_atom_Å": 0.08, "wavenumbers_cm-1": "26 36 42 61 72 84 97 138 246 381 590 642 883 2107 2125", "poses_and_their_eV_above_it_on_the_structures_mesh": [["I to 3 Cu (×2); Si to 2 Cu", 0.0], ["I to 1 Cu (×2)", 1.41]], "structure_Å": "I1 0.00 0.00 2.38; Si2 -0.66 2.81 2.11; H3 0.47 3.20 3.01; H4 -1.84 2.54 3.00; I5 -1.36 5.80 2.35; Cu(s) -1.34 -0.47 0.03; Cu(s) 1.25 -0.42 0.02; Cu(s) -0.05 1.81 0.03; Cu(s) -1.30 3.95 0.08; Cu(s) -2.62 6.18 0.01; Cu(s) 0.00 6.22 0.03"}, "doubts": ["Some of these results are doubtful; see the notes after them."], "notes_on_the_results": {"doubts": ["In DFT 2 of its 4 starts didn't stay whole, and the lowest of those became SiH2I* + I*, so this minimum may be a high and short-lived one, whose energy is no guide to how strongly the face binds it."]}, "run_times": ["a search for a fragment's poses with the learned potential PET-MAD (69 atoms): 729 s on 16 vCPUs (Intel Xeon).", "relaxations with a learned potential, and not DFT (69 atoms): 13 s on one shared H100.", "rev-vdW-DF2 relaxation of a slab, 5 runs (64 to 69 atoms): 33 to 238 s each on 16 vCPUs (AMD EPYC, Intel Xeon).", "rev-vdW-DF2 single point on a slab, with a search for lower electronic states, 3 runs (64 to 69 atoms): 22 to 571 s each on 16 vCPUs (AMD EPYC).", "r²SCAN+rVV10 single point on a slab, with a search for lower electronic states, 2 runs (64 to 69 atoms): 210 to 274 s each on 16 vCPUs (AMD EPYC, Intel Xeon).", "optB88-vdW single point on a slab, with a search for lower electronic states, 2 runs (64 to 69 atoms): 73 to 93 s each on 16 vCPUs (Intel Xeon).", "RPBE single point on a slab, with a search for lower electronic states, 2 runs (64 to 69 atoms): 50 to 64 s each on 16 vCPUs (AMD EPYC).", "rev-vdW-DF2 force constants of an adsorbate by finite differences in the DFT code (69 atoms): 324 s on 16 vCPUs (AMD EPYC)."]}